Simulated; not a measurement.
{"formula": "LaCo6Sn4", "space_group": "P-6m2", "property": "magnetic ground state among collinear orders", "method": {"name": "r²SCAN", "program": "dft", "known_error": "On metals of V to Ni other than oxides and halides in our tests, it told rightly whether a magnet has a net moment or is an antiferromagnet in 82 of 96, made strong magnets' net moments 14% too large on average, and gave moments to 13 of 22 that have no magnetic order. Its competing phases and elements may have used any of our builds. Put on one zero, their energies agreed within 0.13 meV per atom in nine of ten, but about one magnetic run in fifty ended in another state."}, "notes": ["The moments are spins alone, and a site's is that within a sphere whose radius is about 0.4 of its atom's shortest bond.", "A label such as Co1 counts that element's sites, in the structure's order.", "The values with spin–orbit coupling rest on a further run, with no atom moved and the spins started along c. All the others leave it out.", "Moments that are too large can reverse the polarisation's sign, as they do in iron.", "r²SCAN puts the magnetic metals Cr, Fe and Co too low in energy beside many of their compounds, so one that has been made can seem unstable, most of all where that element is among its competing phases. r²SCAN puts grey tin, the reference for Sn, about 0.1 eV per atom too far below white tin, the metal (against the real difference in Mehl et al., arXiv:2010.07168). So a metal's formation energy can be about 0.1 eV too high for each Sn atom, as our fit to measured intermetallics also finds, with a wide scatter. That changes its energy above the hull only where elemental Sn is a competing phase.", "In our tests r²SCAN made most magnetic metals' net moments too large, a few by over half. A weak moment can be several times too large, and even a large one may not be real."], "caution": "Some of these results are doubtful; see the notes after them.", "structure": {"cell": {"a": 7.189, "c": 4.337}, "sites": [["La", "1a", 0, 0, 0], ["Co", "3j", 0.5547, 0.4453, 0], ["Co", "3k", 0.2188, 0.7812, 0.5], ["Sn", "1c", "1/3", "2/3", 0], ["Sn", "3k", 0.8122, 0.1878, 0.5]], "relaxed_in": "r²SCAN", "starting_structure": "a guess, made by putting other elements into a known structure and scaling its cell"}, "values": {"magnetic_order": "ferromagnetic", "kind_of_order_is_decided_in_this_method": true, "net_moment_μB_per_formula_unit": 8.99, "magnetisation_T": 0.54, "site_moments_μB": {"La": -0.06, "Co1": 1.77, "Co2": 1.55, "Sn1": -0.04, "Sn2": -0.04}, "spin_polarisation_at_fermi_level_percent": -2, "with_spin_orbit": {"sizes_of_spin_moments_μB": {"Co": {"from": 1.54, "to": 1.77}}, "net_spin_moment_μB_per_formula_unit": 8.93}, "without_it_on_the_same_k_points": {"sizes_of_spin_moments_μB": {"Co": {"from": 1.54, "to": 1.77}}, "net_spin_moment_μB_per_formula_unit": 8.93}, "list_of_orders": [{"order": "parallel spins", "energy_meV_per_magnetic_atom": 0}, {"order": "spins opposed in none of the Co1–Co1 pairs at 2.41 Å, none of the Co2–Co2 pairs at 2.47 Å and half of the Co1–Co2 pairs at 3.23 Å", "energy_meV_per_magnetic_atom": 35}, {"order": "spins opposed in none of the Co1–Co1 pairs at 2.41 Å, 2/3 of the Co2–Co2 pairs at 2.47 Å and 1/3 of the Co1–Co2 pairs at 3.23 Å", "energy_meV_per_magnetic_atom": 63}]}, "ground_state": {"method": "r²SCAN", "program": "dft", "energy_above_hull_meV_per_atom": 227}, "notes_on_the_results": {"notes": ["By their coarse meshes of k-points, the list's energies can be several meV off.", "The polarisation is averaged over about 0.1 eV, and is negative since it favours the minority spin.", "This is the lowest state found from 15 collinear starts. The list's distances and energies, per Co, are from rougher runs with fewer k-points, on the structure relaxed from parallel spins. With the two compared states relaxed and with the full k-points, the best other state lies 37 meV per Co higher. The list leaves out further states, from +64 up."]}}